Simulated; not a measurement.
{"formula": "Sc4PtZnGa2", "space_group": "R-3m", "property": "plasma frequency and Fermi velocity", "method": {"name": "r²SCAN", "program": "The DFT code and BoltzTraP2 26.3.1", "known_error": "In our tests on 28 metals, its plasma frequencies missed the measured ones by 13% in the median and were mostly too high, most of all in the magnets Fe and FeSn, at 1.7 and 2.6 times the measured."}, "notes": ["BoltzTraP2 interpolated the bands from 2891 irreducible k-points. The sums over the Fermi surface are at 300 K, without spin–orbit coupling. The plasma frequency is Drude's, unscreened. All electrons are taken to have one mean free path λ, which isn't calculated. Correlations that make electrons heavier are left out."], "values": {"plasma_frequency_eV": 3.57, "rms_fermi_velocity_1e5_m_per_s": 4.6, "resistivity_times_mean_free_path_1e-16_ohm_m2": 18.7, "lowest_plasma_frequency_eV": 3.55, "highest_plasma_frequency_eV": 3.57, "resistivity_times_mean_free_path_along_best_axis_1e-16_ohm_m2": 18.6, "resistivity_times_mean_free_path_along_worst_axis_1e-16_ohm_m2": 18.9}, "structure": {"cell": {"a": 4.705, "c": 23.015}, "sites": [["Sc", "6c", 0, 0, 0.1223], ["Sc", "6c", 0, 0, 0.3729], ["Pt", "3a", 0, 0, 0], ["Zn", "3b", 0, 0, 0.5], ["Ga", "6c", 0, 0, 0.2461]], "relaxed_in": "r²SCAN", "starting_structure": "a calculated one from the Alexandria database"}, "ground_state": {"method": "r²SCAN", "program": "dft", "energy_above_hull_meV_per_atom": 28, "magnetic_order": "none"}, "notes_on_the_results": {"notes": ["The plasma frequency is 3.57 eV in the ab plane and 3.55 along c, with a root mean square of 3.57. On their own k-mesh, these sums have 0.42 states per eV and atom at the Fermi level.", "The resistivity times λ is 18.6 × 10⁻¹⁶ Ω m² in the ab plane and 18.9 along c, with a harmonic mean of 18.7."]}, "run_times": {"this_property": ["r²SCAN single point with band energies, 2 runs (8 atoms, 338 k-points): 11 s (bands at 58 k-points) and 17 s (bands at 144 k-points) on 4 vCPUs (AMD EPYC).", "r²SCAN single point with band energies, 8 runs (8 atoms, 338 k-points): from 13 s (bands at 396 k-points) to 27 s (bands at 1,445 k-points) on 16 vCPUs (AMD EPYC), summing to 2.4 min.", "BoltzTraP2, band interpolation and Boltzmann transport, 5 runs (8 atoms, 6 bands): from 3 s (58 irreducible k-points) to 66 s (2,891 irreducible k-points) on 4 vCPUs (AMD EPYC), summing to 87 s.", "Together these used 46 vCPU-minutes."]}}